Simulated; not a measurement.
{"formula": "Ca3AgAu", "space_group": "Pm", "property": "orbital make-up of the electronic states", "method": {"name": "r²SCAN, with Löwdin's projections of the states", "program": "our DFT code", "known_error": "In our tests on 61 crystals, our DFT code and VASP agreed within 0.05 eV on a centre and 1 point on a share nine times in ten, but another choice of orbitals often changes a share by 10 to 60% of itself, and typically moves a centre by 0.1 eV, or by 0.3 for an early metal's d and 0.7 for a metal's p."}, "notes": ["Our DFT code projects the states on free atoms' orbitals, made orthogonal by Löwdin's method, and our own script averages over energy, so counts and shares are approximate.", "A shell's centre is the mean energy of the middle 80% of its filled states, over all its element's atoms, and its marks are the means around their 10% and 90% points. Its count includes its share of the bonds, so a formally empty shell has one too.", "Energies are from the Fermi level, and states are counted down to −12 eV. A shell may have gaps between its marks, so its centre is a mean and needn't be a level. Weight in a distant band can pull a mark far out, and the centre too.", "Densities of states are of both spins, and are converged to about 5%, except beside narrow peaks and in dips. Those at the Fermi level are averaged over about 0.1 eV, so beside a steep edge they take in its tail.", "The empty d shell of Ca is projected on for the shares, and not for the counts.", "The d shell of Ca is wide enough to take in part of the neighbours' states, so its weight at the Fermi level can be too high.", "These states are calculated without spin–orbit coupling, which would split Au 5d."], "caution": "Some of these results are doubtful; see the notes after them.", "values": {"filled_shells": {"Ag 4d": {"electrons_per_atom": 9.9, "centre_eV": -5.09, "lower_mark_eV": -5.6, "upper_mark_eV": -4.5}, "Au 5d": {"electrons_per_atom": 9.9, "centre_eV": -4.9, "lower_mark_eV": -5.2, "upper_mark_eV": -4.5}}, "states_at_the_fermi_level_per_eV_per_atom": 0.57, "mean_states_per_eV_per_atom_in_ranges_from_the_fermi_level": {"−1.5 to 0 eV": 0.45, "−0.3 to 0 eV": 0.54, "0 to 0.3 eV": 0.54, "0 to 1.5 eV": 0.75}, "shares_at_the_fermi_level_percent": {"Ca 3d": 52, "Au 5d": 1, "Ag 4d": 1, "the rest": 46}, "states_at_the_fermi_level_per_eV_per_atom_of_its_element": {"Ca 3d": 0.5, "Ag 4d": 0.021, "Au 5d": 0.03}}, "structure": {"cell": {"a": 7.97, "b": 4.202, "c": 9.254, "beta": 103.65}, "sites": [["Ca", "1a", 0, 0, 0], ["Ca", "1a", 0.0344, 0, 0.5177], ["Ca", "1a", 0.4092, 0, 0.8259], ["Ca", "1a", 0.5925, 0, 0.2224], ["Ca", "1b", 0.2628, 0.5, 0.3174], ["Ca", "1b", 0.6912, 0.5, 0.6308], ["Ag", "1b", 0.6823, 0.5, -0.0166], ["Ag", "1b", 0.8829, 0.5, 0.2758], ["Au", "1a", 0.4321, 0, 0.5115], ["Au", "1b", 0.3219, 0.5, 0.0238]], "relaxed_in": "r²SCAN", "starting_structure": "a calculated one from the Alexandria database"}, "ground_state": {"method": "r²SCAN", "program": "our DFT code", "energy_above_hull_meV_per_atom": 100, "magnetic_order": "none"}, "notes_on_the_results": {"notes": ["Within 1.5 eV of the Fermi level the density of states, per eV and atom and averaged over about 0.1 eV, is highest (0.90) at the upper end of that range. Within 1.5 eV of the Fermi level it is lowest (0.29) at the lower end of that range.", "The rest of the states lies in shells that aren't named, such as most elements' outer s, or in no orbital, as between the atoms. At the Fermi level it is so large that the named shells are a poor description. Most metals' empty p shells aren't projected on, so their neighbours' counts and shares take in part of that weight.", "The remaining notes are on the crystal's structure and ground state.", "The crystal's relaxation moved far from the starting structure."]}, "run_times": {"this_property": ["Our DFT code, r²SCAN single point with density of states, 2 runs (10 atoms, 180 k-points, 1,152-point k-mesh for the density of states): 2.3 to 2.4 min each on 16 vCPUs (Intel Xeon).", "Of these, the runs added for the analysis of the shells (methods run: r²SCAN) used 37 vCPU-minutes.", "Of these, the runs added for the analysis of the Fermi level (methods run: r²SCAN) used 38 vCPU-minutes.", "A calculation may also rest on runs that weren't added for it."]}}